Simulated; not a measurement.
{"formula": "InP", "crystal": "InP", "space_group": "F-43m", "property": "how much a point defect lowers the lattice thermal conductivity", "of": {"defect": "Li between the atoms", "charge": 1, "unpaired_electrons": 0, "masses_amu": {"Li": 6.9}, "1e20_per_cm3_as_percent_of_the_atoms": 0.26}, "series": ["Defects between the atoms in InP, at a charge of +1, as scatterers of heat", "Li between the atoms in InP, at each charge, as a scatterer of heat", "Li between the atoms in different crystals, at a charge of +1, as a scatterer of heat"], "method": {"programs": "VASP 6.6.1 for the forces, phono3py 4.13 for three-phonon scattering and the Boltzmann equation, FourPhonon 1.3 for four-phonon scattering, and our own scripts for the sum over the three lowest branches, isotope scattering (by Tamura's formula), relaxations, force constants and T-matrix", "steps": ["The defect's spin and starting structure were taken from a separate search of ours in VASP, among several structures. By that search's energies in r²SCAN+rVV10, set against HSE06's band edges, this is its stable charge for Fermi levels from 0 to 1.41 eV above the valence-band top, in a gap of 1.42 eV.", "It was relaxed in r²SCAN in supercells of 64 and 216 sites, and from r²SCAN's structure in HSE06 and in PBEsol in 64, each at that method's own lattice constants, in a uniform background charge. Since one k-point can distort a defect in the small supercell, r²SCAN relaxed it there with 4 symmetric ones, and the force that one alone then leaves was taken out of the other two methods' relaxations. Its distances and stretching constants are given for the large supercell in r²SCAN, and for the small one in the other two.", "In each of those, force constants were calculated for the guest and its first neighbours, and for any far-moved or spin-bearing atoms and their neighbours, by moves of ±0.02 Å, with symmetry used for equivalent atoms. HSE06 and PBEsol take the change from the small supercell to the large one from r²SCAN. Further out, to about 12 Å, the change in the force constants comes from the defect's strain and the pure crystal's third-order constants.", "Each phonon's rate of scattering is the T-matrix's, which holds to all orders for one defect in an endless crystal (after Mingo and others, 2010). It's averaged over the defect's orientations, multiplied by the concentration, and added to the phonon's other rates. A rate that is given for a frequency is a weighted mean over the phonons within about 12% of it, each scaled to it as the fourth power (or within about 20% and as the square, for the pure crystal's). So near a sharp resonance it can be far from the rate at that very frequency. Mass and bonds interfere, so their separate parts don't add up to the whole. A resonance here is a frequency at which one scattering channel's phase shift rises through an odd multiple of π/2, where that channel scatters as strongly as it can. It may be sharp or very broad, and is counted only if the shift goes on by at least 0.1π before it falls back. The shifts are found with the crystal's spectrum smoothed over about 0.2% of its highest frequency, so a resonance that needs a sharper feature of that spectrum, such as a flat band's edge, isn't counted. In 200 tests on coarser grids of frequencies and wavevectors, 96% gave the same result within 3%. In the others the lowest resonance moved by up to 60%, or was found on only one grid.", "The pure crystal was relaxed in each method, at 0 K and with no thermal expansion. HSE06's was relaxed in r²SCAN with the hybrid's change in the forces and stress added, as found in a supercell of 64 atoms.", "Its harmonic force constants come from moving each atom by ±0.02 Å, in r²SCAN in a supercell of 216 atoms. HSE06's and PBEsol's are those, plus the method's own difference from r²SCAN in 64 atoms. Each supercell has one k-point, away from Γ, and a cutoff of 420 eV. The host's In has its d shell in the PAW core. The dipoles' long-range part has VASP's Born charges in PBEsol, and the electronic permittivity in r²SCAN from our DFT code. It's multiplied by 1.01 in HSE06 and 0.87 in PBEsol, as fitted to their distant force constants.", "Its third- and fourth-order constants were fitted to the forces in small, randomly shaken supercells, in r²SCAN and in PBEsol. HSE06 has no fit of its own. It takes r²SCAN's, with the third order multiplied by 1.04, the ratio of the two methods' cubic forces in one shaken supercell.", "The conductivity is the lattice's alone, with three-phonon, four-phonon and natural isotope scattering, and is a mean over directions unless one is named. Relaxation times were summed over a mesh of 29,791 wavevectors, except in the three lowest branches, which our own script summed over 6,000 distinct ones that crowd towards Γ. There the three- and four-phonon rates are interpolated, with the three-phonon ones near Γ calculated on meshes two and four times as fine. For longer waves than were calculated, both are taken to fall as the square of the frequency. What the full solution of the Boltzmann equation adds to the relaxation times' result was taken from a mesh of 9,261 wavevectors, and the tunnelling between branches was added."], "known_error": "This method missed our pass mark against measurements at 300 K. For 11 impurities that give few free carriers, r²SCAN's added thermal resistivity is typically off by a factor of 1.6, either way, where the mark was 1.5. The worst three are off by 2.5 to 3, and the conductivity itself typically by 22%. Of 21 pairs of their samples that differ clearly, 15 are in the right order. A twelfth impurity gave no result. No interstitial is in that check. It's much worse for dopants that give free carriers. For five in Si, 3C-SiC and GaN, the measured added resistivity is typically four times r²SCAN's, and can be far more, probably because the carriers' own scattering is left out. So these values aren't those of a crystal with that many free carriers. The change in the force constants is cut off beyond the nearest atoms, in every method alike. Against r²SCAN's own forces for a frozen sound wave, on ten dopants, that put the bonds' part of the scattering off by about 10% in the middle of the acoustic band, and by a typical factor of 1.5 (2.7 at worst) at the lowest frequencies tested, either way. Against published calculations of 12 defects, r²SCAN's added resistivity is within 40% for nine. For three shallow dopants it's about two to four times smaller than theirs, which we haven't explained."}, "results": {"r²SCAN": {"mean_conductivity_at_300_K_without_free_carriers_W_per_m_K": {"pure": 63.4, "1e17 per cm³": 63.4, "1e18 per cm³": 63.0, "1e19 per cm³": 59.4, "1e20 per cm³": 42.3, "1e21 per cm³": 20.7}, "defects_per_cm3_that_lower_it_by": {"a tenth": 1.7e+19, "half": 2.7e+20}, "with_1e20_defects_per_cm3": {"fall_at_300_K_percent": 33, "added_thermal_resistivity_at_300_K_m_K_per_kW": 7.9, "conductivity_at_300_K_with_part_of_the_scattering_W_per_m_K": {"the change of the bonds alone, as if the guest had no mass": 42.6}, "other_conductivities_W_per_m_K": {"at 200 K": {"pure": 114, "with_defects": 63.5}, "at 400 K": {"pure": 41.8, "with_defects": 31.1}, "at 600 K": {"pure": 23.1, "with_defects": 19.4}, "with boundaries that limit free paths to 20 nm, at 300 K": {"pure": 5.05, "with_defects": 4.13}, "with boundaries that limit free paths to 100 nm, at 300 K": {"pure": 14.2, "with_defects": 10.2}, "with boundaries that limit free paths to 1000 nm, at 300 K": {"pure": 36.9, "with_defects": 24.3}}, "below_which_half_of_the_heat_is_carried_by_relaxation_times_at_300_K": {"frequency_THz": {"pure": 1.5}, "free_path_nm": {"pure": 620}}, "mean_scattering_rates_of_phonons_at_300_K_per_ns": {"0.5 THz": {"by_the_defects": 0.011, "by_their_bonds_alone": 0.011, "in_the_pure_crystal": 1.2}, "1 THz": {"by_the_defects": 0.32, "by_their_bonds_alone": 0.32, "in_the_pure_crystal": 5.0}, "1.5 THz": {"by_the_defects": 4.2, "by_their_bonds_alone": 4.2, "in_the_pure_crystal": 5.9}, "2 THz": {"by_the_defects": 31, "by_their_bonds_alone": 31, "in_the_pure_crystal": 20}}}, "lowest_resonance": {"frequency_THz": 2.9}, "the_guest's_neighbours": [{"to": "4 P", "distance_Å": 2.55, "stretching_constant_eV_per_Å2": 1.2}, {"to": "6 In", "distance_Å": 3.06, "stretching_constant_eV_per_Å2": 0.9}], "principal_stiffnesses_against_moving_that_atom_alone_eV_per_Å2": {"Li": [2.6, 2.6, 2.6]}}, "HSE06": {"mean_conductivity_at_300_K_without_free_carriers_W_per_m_K": {"pure": 70.2, "1e17 per cm³": 70.1, "1e18 per cm³": 69.7, "1e19 per cm³": 66.0, "1e20 per cm³": 47.6, "1e21 per cm³": 22.8}, "defects_per_cm3_that_lower_it_by": {"a tenth": 1.8e+19, "half": 2.9e+20}, "with_1e20_defects_per_cm3": {"fall_at_300_K_percent": 32, "added_thermal_resistivity_at_300_K_m_K_per_kW": 6.8, "conductivity_at_300_K_with_part_of_the_scattering_W_per_m_K": {"the change of the bonds alone, as if the guest had no mass": 47.8}, "other_conductivities_W_per_m_K": {"at 200 K": {"pure": 124, "with_defects": 71.1}, "at 400 K": {"pure": 46.4, "with_defects": 34.9}, "at 600 K": {"pure": 26.5, "with_defects": 22.2}, "with boundaries that limit free paths to 20 nm, at 300 K": {"pure": 5.17, "with_defects": 4.27}, "with boundaries that limit free paths to 100 nm, at 300 K": {"pure": 14.8, "with_defects": 10.8}, "with boundaries that limit free paths to 1000 nm, at 300 K": {"pure": 39.8, "with_defects": 26.8}}, "below_which_half_of_the_heat_is_carried_by_relaxation_times_at_300_K": {"frequency_THz": {"pure": 1.6}, "free_path_nm": {"pure": 690}}, "mean_scattering_rates_of_phonons_at_300_K_per_ns": {"0.5 THz": {"by_the_defects": 0.0085, "by_their_bonds_alone": 0.0083, "in_the_pure_crystal": 1.1}, "1 THz": {"by_the_defects": 0.24, "by_their_bonds_alone": 0.24, "in_the_pure_crystal": 4.9}, "1.5 THz": {"by_the_defects": 2.8, "by_their_bonds_alone": 2.8, "in_the_pure_crystal": 4.6}, "2 THz": {"by_the_defects": 23, "by_their_bonds_alone": 23, "in_the_pure_crystal": 17}}}, "lowest_resonance": {"frequency_THz": 3.0}, "the_guest's_neighbours": [{"to": "4 P", "distance_Å": 2.55, "stretching_constant_eV_per_Å2": 1.1}, {"to": "6 In", "distance_Å": 3.04, "stretching_constant_eV_per_Å2": 1.0}], "principal_stiffnesses_against_moving_that_atom_alone_eV_per_Å2": {"Li": [2.6, 2.6, 2.6]}}, "PBEsol": {"mean_conductivity_at_300_K_without_free_carriers_W_per_m_K": {"pure": 52.4, "1e17 per cm³": 52.4, "1e18 per cm³": 52.1, "1e19 per cm³": 49.3, "1e20 per cm³": 36.0, "1e21 per cm³": 18.6}, "defects_per_cm3_that_lower_it_by": {"a tenth": 1.8e+19, "half": 3.2e+20}, "with_1e20_defects_per_cm3": {"fall_at_300_K_percent": 31, "added_thermal_resistivity_at_300_K_m_K_per_kW": 8.7, "conductivity_at_300_K_with_part_of_the_scattering_W_per_m_K": {"the change of the bonds alone, as if the guest had no mass": 36.2}, "other_conductivities_W_per_m_K": {"at 200 K": {"pure": 97.6, "with_defects": 55.7}, "at 400 K": {"pure": 34.2, "with_defects": 26.1}, "at 600 K": {"pure": 18.5, "with_defects": 15.8}, "with boundaries that limit free paths to 20 nm, at 300 K": {"pure": 4.65, "with_defects": 3.79}, "with boundaries that limit free paths to 100 nm, at 300 K": {"pure": 12.4, "with_defects": 8.94}, "with boundaries that limit free paths to 1000 nm, at 300 K": {"pure": 30.6, "with_defects": 20.6}}, "below_which_half_of_the_heat_is_carried_by_relaxation_times_at_300_K": {"frequency_THz": {"pure": 1.4}, "free_path_nm": {"pure": 630}}, "mean_scattering_rates_of_phonons_at_300_K_per_ns": {"0.5 THz": {"by_the_defects": 0.014, "by_their_bonds_alone": 0.014, "in_the_pure_crystal": 1.5}, "1 THz": {"by_the_defects": 0.44, "by_their_bonds_alone": 0.43, "in_the_pure_crystal": 4.5}, "1.5 THz": {"by_the_defects": 7.3, "by_their_bonds_alone": 7.2, "in_the_pure_crystal": 9.6}, "2 THz": {"by_the_defects": 46, "by_their_bonds_alone": 46, "in_the_pure_crystal": 27}}}, "lowest_resonance": {"frequency_THz": 2.7}, "the_guest's_neighbours": [{"to": "4 P", "distance_Å": 2.55, "stretching_constant_eV_per_Å2": 1.1}, {"to": "6 In", "distance_Å": 3.04, "stretching_constant_eV_per_Å2": 0.9}], "principal_stiffnesses_against_moving_that_atom_alone_eV_per_Å2": {"Li": [2.5, 2.5, 2.5]}}}, "agreement": "At 300 K, 1e20 of these defects per cm³ lower the mean conductivity by 33% in r²SCAN, 32% in HSE06 and 31% in PBEsol. So the methods roughly agree on the added resistivity, whose largest value is 1.29 times the smallest. The lowest resonance is at 2.9 THz in r²SCAN, 3.0 THz in HSE06 and 2.7 THz in PBEsol.", "structure": {"host": {"cell_in_Å": {"r²SCAN": {"a": 5.947}, "HSE06": {"a": 5.922}, "PBEsol": {"a": 5.932}}, "sites_in_r²SCAN": [["In", "4a", 0.0, 0.0, 0.0], ["P", "4c", 0.25, 0.25, 0.25]], "starting_structure": "a measured one from the Crystallography Open Database"}, "the_guest's_place_in_r²SCAN_as_fractions_of_the_cell": [0.499, 0.0, 0.0], "nearby_atoms_in_r²SCAN_in_Å_from_the_guest_with_x_along_a_and_y_in_the_plane_of_a_and_b": [["Li", 0.0, 0.0, 0.0], ["P", -1.47, 1.48, 1.47], ["P", 1.48, -1.47, 1.47], ["P", -1.47, -1.47, -1.48], ["P", 1.48, 1.48, -1.48], ["In", -3.06, 0.0, 0.0], ["In", 0.0, 3.06, 0.0], ["In", 0.0, 0.0, 3.06], ["In", 0.0, -3.06, 0.0], ["In", 3.06, 0.0, 0.0], ["In", 0.0, 0.0, -3.06]]}, "notes": {"on all the methods": ["These values are for this defect alone, spread at random, with no clusters or precipitates. The higher concentrations may be far more than the crystal can dissolve.", "A charged defect comes with free carriers or with other defects that balance its charge, and their own scattering is left out, as is any heat that carriers conduct. For a shallow dopant, the free carriers can scatter more than the dopant does.", "The charge's pull on the ions is included only within the supercell. In 16 tests in r²SCAN, carrying it on to 11 Å by Coulomb's law typically raised the added resistivity by about 10% (from −4 to +21%), so it's probably a little low here, unless other charges screen that pull. The rates at the lowest frequencies typically rose by half, and at most nearly threefold, while some others fell. In 56 more tests it moved the lowest resonance by over 10% in about a tenth, and at most by a factor of two.", "Spin–orbit coupling is left out.", "In r²SCAN, the added resistivity at 1e20 per cm³ changes by 1.3% without the finest mesh of wavevectors, by relaxation times.", "The pure crystal's own force constants and scattering rates were calculated once beforehand, in 161 core-hours, which the runs below leave out.", "VASP prints its BRMIX warning once in a charged cell's first, rough run, since that starts from neutral atoms' density. That one is harmless."]}, "run_times": ["r²SCAN relaxation in VASP, 2 runs (65 to 217 atoms): 361 to 721 s each on 32 vCPUs (AMD EPYC, Intel Xeon).", "r²SCAN relaxation in VASP (65 atoms): 74 s on 16 vCPUs (AMD EPYC).", "r²SCAN force constants in VASP (65 atoms): 693 s on 16 vCPUs (AMD EPYC).", "the change in the force constants, and the supercell's stability, 4 runs: 1 to 2 s each on 4 vCPUs (AMD EPYC).", "r²SCAN force constants in VASP, 3 runs (217 atoms): 1,120 to 1,914 s each on 32 vCPUs (AMD EPYC).", "the T-matrix, and the Boltzmann equation in phono3py, 3 runs: 268 to 352 s each on 16 vCPUs (AMD EPYC, Intel Xeon).", "the scattering's phase shifts, for any resonances, 3 runs: 63 to 73 s each on 16 vCPUs (AMD EPYC).", "HSE06 relaxation in VASP (65 atoms): 762 s on 16 vCPUs (AMD EPYC).", "HSE06 force constants in VASP (65 atoms): 1,494 s on 16 vCPUs (AMD EPYC).", "PBEsol relaxation in VASP (65 atoms): 56 s on 16 vCPUs (AMD EPYC).", "PBEsol force constants in VASP (65 atoms): 286 s on 16 vCPUs (AMD EPYC)."]}